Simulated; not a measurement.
{"guest": "H", "face": "IrSi(011)", "about": "H on the face and between the atoms under it. That bears on whether it gathers at the face of a growing film of IrSi, or is buried in it. The face was cut from the crystal with a = 5.56, b = 3.29, c = 6.27 Å, with Si outermost.", "coverage": "1 H atom in the cell, or 1.3 on each nm²", "method": "Plane-wave PAW DFT in VASP 6.6.1, with its usual datasets at 450 eV. rev-vdW-DF2 made the structures, from the proposals of the learned potential PET-MAD. RPBE, BEEF-vdW and r²SCAN+rVV10 are single points on those, with all lengths scaled to each one's own lattice. The face is an ideal one, in a small cell with no other defect, and energies are electronic unless they say otherwise. The slab is Ir32Si32, 10.3 Å thick with its lowest 20 atoms held, in a cell of 0.79 nm² by 24.1 Å. Its k-mesh is 3×3 for structures and 4×4 shifted for energies, which are extrapolated from a Gaussian smearing of 0.2 eV, and have a dipole correction. The slab's runs have no spin, and each state was tested for a magnet from one start in rev-vdW-DF2. Against rev-vdW-DF2's, lengths are +0.6% in RPBE, +0.3% in BEEF-vdW, -0.5% in r²SCAN+rVV10. A depth is measured from the surface that a ball of radius 4 Å traces as it rolls over the film's nuclei. An atom is on the face where that is negative, shallow down to 2.15 Å, and deep from there to 4.3 Å.", "search": "PET-MAD relaxed 224 starts of the atom, on the face and under it, and found 26 minima that leave the other atoms on their sites. DFT relaxed the lowest few of each zone, and also started in up to three shallow holes where PET-MAD has no minimum. A zone's state is the lowest that ended there. Any structure in which whole planes of the film had slid was set aside, even if lower, since these values are for the unfaulted film. PET-MAD then tried 28 bands between near minima, and 48 pushes of the atom. A top is the highest saddle that DFT converged on the lowest route that was found between two states, and was followed down on both sides. A route may begin at any site on the face whose depth is less than −0.8 Å, since moves along the face are taken to be easier. A lower state or route may exist, and a hop this near the face needn't have the bulk's barrier.", "known_errors": ["Our check against measurements, mostly quoted ones, had only lone atoms in pure metals, with no halogen and only two on a lattice site. It added the interstitials' zero-point energies. For the deepest H's energy against the enthalpy of solution in the bulk, in 14 cases (H), rev-vdW-DF2 was off by a mean 0.11 eV (24% of their mean size), and by 21% in the changes between them, which met our mark. The first figure is 42% in RPBE, 52% in BEEF-vdW and 23% in r²SCAN+rVV10. For the face's state against the deepest, beside the enthalpy of segregation, in 15 cases (C, S, Si and H), rev-vdW-DF2 was off by a mean 0.29 eV (23% of their mean size), and by 56% in the changes between them, which missed our mark. The first figure is 25% in RPBE, 25% in BEEF-vdW and 30% in r²SCAN+rVV10. Those on a lattice site were off by 0.70 eV (50%) and 0.75 eV (79%), against measurements that we had marked beforehand as weak.", "For the barriers against measured ones, most of which are of diffusion in the bulk and were set beside the inner hop's, in 15 cases (C, H, N and O), rev-vdW-DF2 was off by a mean 0.24 eV (18% of their mean size), and by 34% in the changes between them, which missed our mark. The first figure is 17% in RPBE, 19% in BEEF-vdW and 19% in r²SCAN+rVV10.", "In random samples, the differences between a case's states and tops moved by a mean 0.01 eV (1% of their mean size) and at most 0.10 eV, in 174 cases, with two more k-points each way in rev-vdW-DF2. Lone atoms' formation energies then moved by a mean 0.01 eV (1% of their mean size) and at most 0.14 eV, in 171 cases. The Bader charges' grid wasn't tested.", "Our DFT code, a second code with its own datasets, differed on the energies between states and tops by a mean 0.02 eV (1% of their mean size) and at most 0.14 eV, in 122 cases, and in r²SCAN+rVV10 by a mean 0.02 eV (1% of their mean size) and at most 0.15 eV, in 122 cases. It didn't repeat the formation energies.", "On lattice sites, a larger slab moved those differences in rev-vdW-DF2 by a mean 0.11 eV (13% of their mean size) and at most 0.53 eV, in 18 cases, and the formation energies by a mean 0.09 eV (5% of their mean size) and at most 0.59 eV, in 20 cases.", "Between the atoms, a larger slab moved those differences in rev-vdW-DF2 by a mean 0.08 eV (4% of their mean size) and at most 0.37 eV, in 9 cases, and the formation energies by a mean 0.05 eV (4% of their mean size) and at most 0.20 eV, in 9 cases.", "With three times the starts, on the same potential, 1 of 119 states and 1 of 15 tops were new or over 0.05 eV lower."], "states": {"on the face": {"formation_energy_eV": {"from": "½ H2, in the gas", "rev-vdW-DF2": -0.43, "RPBE": -0.31, "BEEF-vdW": -0.24, "r²SCAN+rVV10": -0.53, "range": "0.29 eV, 77% of their mean size", "signs": "agree"}, "in_rev-vdW-DF2": {"depth_Å": -1.61, "height_over_the_clean_face's_outermost_atoms_Å": 0.89, "nearest_neighbours_Å": {"Ir": [1.61]}, "bader_charge_e": -0.06, "largest_move_of_a_film_atom_Å": 0.18, "strain_energy_of_the_film_without_its_guests_on_the_structures_mesh_eV": 0.16, "wavenumbers_cm-1": "469 477 2096", "it_and_its_neighbours_Å": "H 0.00 0.00 0.89; Ir 0.22 0.36 -0.66"}}, "shallow": {"formation_energy_eV": {"from": "½ H2, in the gas", "rev-vdW-DF2": 0.62, "RPBE": 0.74, "BEEF-vdW": 0.88, "r²SCAN+rVV10": 0.65, "range": "0.26 eV, 36% of their mean size", "signs": "agree"}, "energy_over_that_on_the_face_eV": {"rev-vdW-DF2": 1.05, "RPBE": 1.05, "BEEF-vdW": 1.12, "r²SCAN+rVV10": 1.17, "range": "0.12 eV, 11% of their mean size", "signs": "agree"}, "in_rev-vdW-DF2": {"depth_Å": 1.64, "height_over_the_clean_face's_outermost_atoms_Å": -2.51, "nearest_neighbours_Å": {"Ir": [1.85, 1.87, 1.93], "Si": [2.28, 2.29]}, "bader_charge_e": -0.03, "largest_move_of_a_film_atom_Å": 0.22, "strain_energy_of_the_film_without_its_guests_on_the_structures_mesh_eV": 0.14, "wavenumbers_cm-1": "568 639 920", "it_and_its_neighbours_Å": "H 0.00 0.00 -2.51; Ir 0.43 0.26 -0.73; Ir 1.51 -0.59 -3.43; Ir -0.93 1.26 -3.63; Si -1.90 0.66 -1.43; Si 1.44 1.78 -2.61"}}, "deep": {"formation_energy_eV": {"from": "½ H2, in the gas", "rev-vdW-DF2": 0.6, "RPBE": 0.72, "BEEF-vdW": 0.87, "r²SCAN+rVV10": 0.63, "range": "0.27 eV, 38% of their mean size", "signs": "agree"}, "energy_over_that_on_the_face_eV": {"rev-vdW-DF2": 1.03, "RPBE": 1.03, "BEEF-vdW": 1.11, "r²SCAN+rVV10": 1.16, "range": "0.13 eV, 12% of their mean size", "signs": "agree"}, "in_rev-vdW-DF2": {"depth_Å": 3.8, "height_over_the_clean_face's_outermost_atoms_Å": -4.56, "nearest_neighbours_Å": {"Ir": [1.81, 1.86, 2.02]}, "bader_charge_e": -0.05, "largest_move_of_a_film_atom_Å": 0.26, "strain_energy_of_the_film_without_its_guests_on_the_structures_mesh_eV": 0.17, "wavenumbers_cm-1": "448 731 1039", "it_and_its_neighbours_Å": "H 0.00 0.00 -4.56; Ir -0.88 1.27 -3.62; Ir 0.18 0.35 -6.38; Ir 1.50 -0.67 -3.38"}}}, "barriers": {"rates": "By transition-state theory for one atom, at kT/h over the highest in free energy of the top and the two states, with no tunnelling or count of equivalent paths. Only that atom vibrates, harmonically and as in rev-vdW-DF2, with modes under 50 cm⁻¹ raised to that. At a top it has the two modes across its own motion.", "°C": [200, 300, 400], "from the face to the shallow state": {"route": "PET-MAD's route has 2 saddles, of which DFT tried the highest 2. DFT tried the tops of 3 routes.", "inward": {"barrier_eV": {"rev-vdW-DF2": 1.34, "RPBE": 1.37, "BEEF-vdW": 1.35, "r²SCAN+rVV10": 1.48, "range": "0.14 eV, 10% of their mean size"}, "rev-vdW-DF2_zero_point_change_to_the_top_eV": -0.01, "rev-vdW-DF2_prefactor_at_300_°C_per_s": "6.1e+12", "log10_rate_constant_per_s": {"rev-vdW-DF2": [-1.4, 1.1, 2.9], "RPBE": [-1.8, 0.8, 2.6], "BEEF-vdW": [-1.5, 1.0, 2.8], "r²SCAN+rVV10": [-2.9, -0.2, 1.7], "range": [1.5, 1.3, 1.2]}}, "outward": {"barrier_eV": {"rev-vdW-DF2": 0.28, "RPBE": 0.32, "BEEF-vdW": 0.23, "r²SCAN+rVV10": 0.31, "range": "0.09 eV, 32% of their mean size"}, "rev-vdW-DF2_zero_point_change_to_the_top_eV": 0.05, "rev-vdW-DF2_prefactor_at_300_°C_per_s": "6.9e+12", "log10_rate_constant_per_s": {"rev-vdW-DF2": [9.3, 9.9, 10.4], "RPBE": [8.9, 9.6, 10.1], "BEEF-vdW": [9.9, 10.4, 10.8], "r²SCAN+rVV10": [9.0, 9.7, 10.2], "range": [1.0, 0.8, 0.7]}}, "top_in_rev-vdW-DF2": {"depth_Å": -0.11, "height_over_the_clean_face's_outermost_atoms_Å": -0.59, "nearest_neighbours_Å": {"Ir": [1.74, 1.75], "Si": [1.78]}, "bader_charge_e": -0.3, "largest_move_of_a_film_atom_Å": 0.63, "strain_energy_of_the_film_without_its_guests_on_the_structures_mesh_eV": 0.72, "wavenumbers_cm-1": "1312 1585", "it_and_its_neighbours_Å": "H 0.00 0.00 -0.59; Ir -0.79 1.53 -0.83; Ir 1.72 -0.33 -0.55; Si -0.88 -1.18 0.42"}, "minima_on_its_two_sides_in_rev-vdW-DF2": {"outer": {"is": "on the face", "depth_Å": -1.61, "eV_against_the_top_on_the_structures_mesh": -1.32}, "inner": {"is": "shallow", "depth_Å": 0.9, "eV_against_the_top_on_the_structures_mesh": -0.18}}}, "from the shallow state to the deep state": {"route": "PET-MAD's route has 1 saddle. DFT tried the tops of 2 routes.", "inward": {"barrier_eV": {"rev-vdW-DF2": 0.33, "RPBE": 0.31, "BEEF-vdW": 0.34, "r²SCAN+rVV10": 0.33, "range": "0.03 eV, 9% of their mean size"}, "rev-vdW-DF2_zero_point_change_to_the_top_eV": 0.03, "rev-vdW-DF2_prefactor_at_300_°C_per_s": "7.4e+12", "log10_rate_constant_per_s": {"rev-vdW-DF2": [8.9, 9.6, 10.1], "RPBE": [9.2, 9.8, 10.3], "BEEF-vdW": [8.9, 9.6, 10.1], "r²SCAN+rVV10": [9.0, 9.7, 10.2], "range": [0.3, 0.2, 0.2]}}, "outward": {"barrier_eV": {"rev-vdW-DF2": 0.35, "RPBE": 0.33, "BEEF-vdW": 0.35, "r²SCAN+rVV10": 0.35, "range": "0.02 eV, 6% of their mean size"}, "rev-vdW-DF2_zero_point_change_to_the_top_eV": 0.03, "rev-vdW-DF2_prefactor_at_300_°C_per_s": "7.2e+12", "log10_rate_constant_per_s": {"rev-vdW-DF2": [8.8, 9.5, 10.0], "RPBE": [9.0, 9.7, 10.2], "BEEF-vdW": [8.8, 9.6, 10.1], "r²SCAN+rVV10": [8.8, 9.5, 10.0], "range": [0.2, 0.2, 0.2]}}, "top_in_rev-vdW-DF2": {"depth_Å": 2.94, "height_over_the_clean_face's_outermost_atoms_Å": -3.75, "nearest_neighbours_Å": {"Ir": [1.72, 1.73], "Si": [1.79]}, "bader_charge_e": -0.25, "largest_move_of_a_film_atom_Å": 0.46, "strain_energy_of_the_film_without_its_guests_on_the_structures_mesh_eV": 0.37, "wavenumbers_cm-1": "869 1812", "it_and_its_neighbours_Å": "H 0.00 0.00 -3.75; Ir -1.15 1.27 -3.67; Ir 1.50 -0.74 -3.28; Si -1.04 -1.23 -4.52"}, "minima_on_its_two_sides_in_rev-vdW-DF2": {"outer": {"is": "shallow", "depth_Å": 2.0, "eV_against_the_top_on_the_structures_mesh": -0.33}, "inner": {"is": "deep", "depth_Å": 3.8, "eV_against_the_top_on_the_structures_mesh": -0.35}}}}, "doubts": ["Some of these results are doubtful; see the notes after them."], "notes_on_the_results": {"doubts": ["The top before the deep state has a whole plane of the film shifted sideways by 0.3 Å, so its energy may depend on the slab's size."]}, "run_times": ["rev-vdW-DF2 single points on a crystal at several volumes in VASP (8 atoms): 931 s on 16 vCPUs (AMD EPYC).", "RPBE single points on a crystal at several volumes in VASP (8 atoms): 225 s on 16 vCPUs (AMD EPYC).", "BEEF-vdW single points on a crystal at several volumes in VASP (8 atoms): 875 s on 16 vCPUs (AMD EPYC).", "r²SCAN+rVV10 single points on a crystal at several volumes in VASP (8 atoms): 589 s on 16 vCPUs (AMD EPYC).", "a search with the learned potential PET-MAD, 6 runs (64 to 65 atoms): 22 to 1,323 s each on 16 vCPUs (AMD EPYC, Intel Xeon).", "rev-vdW-DF2 relaxation of a slab in VASP, with the learned potential PET-MAD choosing the steps, 15 runs (64 to 65 atoms): 500 to 1,805 s each on 16 vCPUs (AMD EPYC, Intel Xeon).", "rev-vdW-DF2 single point on a slab in VASP, with Bader's charges by critic2, 8 runs (64 to 65 atoms): 430 to 818 s each on 16 vCPUs (AMD EPYC, Intel Xeon).", "RPBE, BEEF-vdW and r²SCAN+rVV10 single points on a slab in VASP, 6 runs (64 to 65 atoms): 1,729 to 3,441 s each on 16 vCPUs (AMD EPYC).", "rev-vdW-DF2 test for spin in VASP (64 atoms): 1,241 s on 16 vCPUs (AMD EPYC).", "rev-vdW-DF2 test for spin, force constants of a guest, and single point without it in VASP, 5 runs (65 atoms): 1,622 to 2,034 s each on 16 vCPUs (AMD EPYC, Intel Xeon).", "rev-vdW-DF2 search for a saddle in VASP, with the learned potential PET-MAD choosing the steps, 6 runs (65 atoms): 1,323 to 1,995 s each on 16 vCPUs (AMD EPYC).", "rev-vdW-DF2 relaxations from a saddle's two sides in VASP, with the learned potential PET-MAD choosing the steps, 2 runs (65 atoms): 2,286 to 2,974 s each on 16 vCPUs (AMD EPYC).", "rev-vdW-DF2 band between two minima in VASP, with the learned potential PET-MAD choosing the steps (65 atoms): 4,322 s on 32 vCPUs (Intel Xeon).", "rev-vdW-DF2 relaxation of a molecule, and its single points in four functionals, in VASP (2 atoms): 132 s on 16 vCPUs (AMD EPYC)."]}